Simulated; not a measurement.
{"formula": "Mn3FeIr4", "space_group": "Pmmm", "property": "relaxed structure and formation energy", "method": {"name": "r²SCAN", "program": "dft", "known_error": "On magnetic metals in our tests, it missed measured formation enthalpies by 0.08 eV per atom and volumes by 2% on average. Its competing phases and elements may have used any of our builds. Put on one zero, their energies agreed within 0.13 meV per atom in nine of ten, but about one magnetic run in fifty ended in another state."}, "notes": ["A learned potential took the relaxation's first steps, and DFT finished it. No distortion of lower symmetry was looked for, except any that an order of spins or orbitals brings, so the crystal may be unstable against one.", "The values with spin–orbit coupling rest on a further run, with no atom moved and the spins started along c. All the others leave it out.", "The hull is built from a list of measured and predicted phases of these elements, in the same method. Most of those were relaxed by a learned potential and then loosely by DFT, which in a few left the potential's cell as it was.", "In our tests the cohesive energies of 22 transition metals missed by 0.4 eV per atom on average, and a compound carries its elements' errors in proportion.", "The states at the Fermi level are averaged over about 0.1 eV.", "A label such as Mn1 counts that element's sites, in the structure's order.", "The formation energy is relative to antiferromagnetic δ-Mn (lower in r²SCAN than its usual form), ferromagnetic bcc Fe and fcc Ir.", "Our list of phases has no other structure of this formula, so none was compared.", "r²SCAN puts the magnetic metals Cr, Fe and Co too low in energy beside many of their compounds, so one that has been made can seem unstable, most of all where that element is among its competing phases. In our tests, the formation energies of CoSb, Co₂P, Zr₂Co, HfCo₂, FeGe, FeSi and Cr₃Si lay about 0.1 to 0.2 eV per atom above measured ones, but those of Pt's alloys with Cr or Fe (CrPt₃, FePt, FePt₃ and Fe₃Pt) lay about as far below.", "r²SCAN can give a metal moments that are too large, or that the real one lacks, and can choose the wrong order.", "r²SCAN's large moments on Mn made several metals' volumes over 5% too large in our tests."], "values": {"formation_energy_eV_per_atom": -0.374, "energy_above_hull_meV_per_atom": 30, "cohesive_energy_eV_per_atom": 5.73, "band_gap_eV": 0.0, "states_at_fermi_level_per_eV_per_atom": 0.66, "unenhanced_sommerfeld_coefficient_mJ_per_K2_per_mol_of_atoms": 1.55, "density_g_per_cm3": 15.2, "volume_Å3_per_atom": 13.51, "magnetic_order": "ferrimagnetic", "kind_of_order_is_decided_in_this_method": true, "net_moment_μB_per_formula_unit": 0.44, "formation_energy_with_spin_orbit_eV_per_atom": -0.375, "band_gap_with_spin_orbit_eV": 0.0, "states_at_fermi_level_with_spin_orbit_per_eV_per_atom": 0.66, "dimensions_of_bonding": 3, "is_polar": false, "nearest_neighbours_Å": {"Fe–Ir": 2.63, "Mn–Ir": 2.64}, "neighbours": {"Mn1": "8 Ir (4 at 2.64 and 4 at 2.65 Å) and 4 Mn at 2.75 Å [cuboctahedron]", "Mn2": "8 Ir at 2.64 Å, 2 Fe at 2.75 Å and 2 Mn at 2.75 Å [cuboctahedron]", "Fe": "8 Ir (4 at 2.63 and 4 at 2.64 Å) and 4 Mn at 2.75 Å [cuboctahedron]", "Ir1": "8 Mn at 2.64 Å and 4 Ir at 2.76 Å [cuboctahedron]", "Ir2": "4 Mn at 2.64 Å, 4 Fe at 2.64 Å and 4 Ir at 2.74 Å [cuboctahedron]", "Ir3": "2 Fe at 2.63 Å, 6 Mn (4 at 2.64 and 2 at 2.65 Å) and 4 Ir (2 at 2.74 and 2 at 2.76 Å) [cuboctahedron]"}, "shortest_distances_of_other_pairs_Å": {"Fe–Fe": 3.57}, "lowest_mixture_of_other_formulas": [{"formula": "MnIr", "space_group": "P4/mmm", "share_of_atoms": 0.75, "formation_energy_eV_per_atom": -0.471, "structure_is_by_analogy": true}, {"formula": "FeIr", "space_group": "Pm-3m", "share_of_atoms": 0.25, "formation_energy_eV_per_atom": -0.2, "structure_is_by_analogy": true}], "energy_above_that_mixture_meV_per_atom": 30}, "structure": {"cell": {"a": 3.571, "b": 3.89, "c": 7.781}, "sites": [["Mn", "1a", 0, 0, 0], ["Mn", "2r", 0, 0.5, 0.2502], ["Fe", "1c", 0, 0, 0.5], ["Ir", "1f", 0.5, 0.5, 0], ["Ir", "1h", 0.5, 0.5, 0.5], ["Ir", "2s", 0.5, 0, 0.2525]], "relaxed_in": "r²SCAN", "before_relaxation": {"source": "a calculated one from the Alexandria database", "space_group": "Pmmm", "cell": {"a": 3.572, "b": 3.887, "c": 7.823}, "sites": [["Mn", "1a", 0, 0, 0], ["Mn", "2r", 0, 0.5, 0.2591], ["Fe", "1c", 0, 0, 0.5], ["Ir", "1f", 0.5, 0.5, 0], ["Ir", "1h", 0.5, 0.5, 0.5], ["Ir", "2s", 0.5, 0, 0.254]]}}, "run_times": {"relaxation_and_ground_state": ["The learned potential PET-OMat, first guess at the structure, which DFT may not use (8 atoms): 8 s on 4 vCPUs (Intel Xeon).", "r²SCAN single point, 21 runs (8 atoms, spin-polarised): from 15 s (80 k-points) to 49 s (420 k-points, light settings) on 4 vCPUs (Intel Xeon), summing to 12 min.", "r²SCAN single point, 25 runs (spin-polarised): from 8 s (16 atoms, 210 k-points, light settings) to 41 s (16 atoms, 240 k-points, light settings) on 16 vCPUs, summing to 8.3 min.", "r²SCAN relaxation, 9 runs (spin-polarised): from 8 s (8 atoms, 324 k-points, 3 steps) to 82 s (16 atoms, 180 k-points, 10 steps) on 16 vCPUs, summing to 5.5 min.", "r²SCAN single point with band energies (8 atoms, 800 k-points, bands at 342 k-points, spin-polarised): 26 s on 16 vCPUs (Intel Xeon).", "r²SCAN single point with density of states (8 atoms, 160 k-points, 1,280-point k-mesh for the density of states, spin-polarised): 12 s on 16 vCPUs (AMD EPYC).", "r²SCAN+SOC single point with density of states (8 atoms, 160 k-points, 1,280-point k-mesh for the density of states): 21 s on 16 vCPUs (AMD EPYC).", "Together these used 4.8 vCPU-hours."]}}